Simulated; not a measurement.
{"formula": "Sr3SbBO3", "space_group": "P6_3/mmc", "property": "point defect", "of": {"defect": "Te on Sb's site"}, "method": {"name": "HSE06 supercell at one k-point, with the atoms held where r²SCAN left them after a search in PBEsol, and corrected for its size", "program": "VASP 6.6.1, with our DFT code for the band gap and the permittivities, and pydefect 0.10.1 for the correction"}, "notes": ["Charges from +1 to −1 were calculated, in a supercell of 64 atoms whose images lie 10.7 Å apart. There, at one mean-value k-point, away from Γ, VASP relaxed eleven defect structures with PBEsol, and then, with r²SCAN, the best at each charge that the defect held. A relaxation stops, often at its first step in the second functional, once it is predicted to gain under 4 meV more in the first or 8 meV in the second, and that gain is counted. One that runs out of steps may have up to 50 meV left. The size correction (after Kumagai and Oba) uses a static permittivity of 10.4 to 11.3 by axis.", "Only the nearest neighbours are listed, so longer bonds may be left out.", "The remaining notes are on the crystal's structure and ground state.", "The gap in r²SCAN is typically 20 to 30% too narrow, by our tests.", "With spin–orbit coupling a gap in r²SCAN is usually too narrow, so it needn't be nearer the real one than the gap without."], "caution": "Some of these results are doubtful; see the notes after them.", "structure": {"cell": {"a": 5.344, "c": 13.673}, "sites": [["Sr", "2b", 0, 0, 0.25], ["Sr", "4f", "1/3", "2/3", 0.6112], ["Sb", "2a", 0, 0, 0], ["B", "2c", "1/3", "2/3", 0.25], ["O", "6h", 0.4829, 0.9658, 0.25]], "relaxed_in": "r²SCAN", "starting_structure": "a calculated one, made by putting other elements into a structure from the Materials Project or the Crystallography Open Database and relaxing it with the learned potential PET-OMat"}, "values": {"host_band_gap_eV": 2.93, "stable_charges": [1, 0], "transition_levels": [{"charges": "+1/0", "above_valence_band_eV": 2.74, "below_conduction_band_eV": 0.19}]}, "ground_state": {"method": "r²SCAN", "program": "our DFT code", "energy_above_hull_meV_per_atom": 0, "magnetic_order": "none"}, "notes_on_the_results": {"notes": ["VASP then ran HSE06 on three of the defect's structures and on the perfect cell, with the atoms held. Those are the states that were stable in r²SCAN or might become so, and the hybrid hasn't tested any other charge. The valence-band top is the perfect cell's highest level, moved by r²SCAN's step from its k-point to the true top, and the gap of 2.9 eV is HSE06's by our DFT code. These values leave out spin–orbit coupling, which narrows the ground state's gap by 0.15 eV.", "As the Fermi level rises through the gap, the defect's charge goes from +1 to 0. (+1/0) lies 2.74 eV above the valence-band top and 0.19 eV below the conduction-band bottom. No negative state was found to be stable in the gap (though the crossing (0/−1) lies only 0.11 eV inside the conduction band).", "Counting from the valence-band top, the study from r²SCAN's energies, in the same gap, has (+1/0) at 2.65 eV.", "At a charge of +1, it has 8 Sr at 3.47 to 3.51 Å, where Sb had 8 Sr at 3.43 Å. At a charge of 0, with one unpaired electron and 65% of the atoms' spin on six Sr and one Sb, it has 8 Sr at 3.45 to 3.47 Å, where Sb had 8 Sr at 3.43 Å.", "HSE06 often makes so wide a gap too narrow, by a few tenths of an eV or, in the widest, by over 2 eV, so levels may lie further from one edge or both than is given, and one just inside the true gap may be missed."], "on_the_method": {"known_error": "Twenty donors' levels were 0.13 eV from measured ones on average, but the eight deeper than 0.1 eV were 0.3 off and the worst 1.2."}}, "run_times": {"this_property": ["Our DFT code, r²SCAN single point (16 atoms, 50 k-points): 6 s on 4 vCPUs (AMD EPYC 9R45).", "Our DFT code, HSE06 single point with band energies (16 atoms, 50 k-points, bands at 3 k-points): 56 s on 16 vCPUs (AMD EPYC).", "Our DFT code, r²SCAN single point with band energies (16 atoms, 108 k-points, bands at 4 k-points): 11 s on 4 vCPUs (Intel Xeon Platinum 8375C).", "Our DFT code, r²SCAN DFPT Γ-point phonons, permittivity and Born charges with their ground state (16 atoms, 50 k-points, further k-points of its own for the field's response): 5.2 min on 4 vCPUs (Intel Xeon Platinum 8175M).", "pydefect, finite-size charge corrections, 13 runs: 2 to 3 s each on 4 vCPUs, summing to 32 s.", "Its runs, timed or not, include those on the perfect crystal, and the semilocal search for the defect's structures."]}}